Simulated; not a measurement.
{"step": "Co(tmeda)* → Co(CH3N(CH3)CH2CHN(CH3)CH3)* + H*", "abbreviations": {"tmeda": "tetramethylethylenediamine, C6H16N2"}, "face": "CoSi₂(110)", "about": "Part of a network of reactions for the thermal atomic layer deposition of CoSi2 on itself. The slab was cut from the crystal at rev-vdW-DF2's lattice (a = 5.349 Å), and is 7.6 Å thick, with its lowest 60% of atoms held and Co and Si outermost. In rev-vdW-DF2 its surface energy is 16% above that of the lowest face that was tried, (111), at chemical potentials midway between those of the film's equilibria with its two neighbouring solids. In rev-vdW-DF2's tests of this slab with Cl, CO and an adatom, a finer k-mesh than the energies' moved an energy of adsorption by up to 0.03 eV (1.8%), a wider cell (where the site was the same) by 0.02 eV (1.3%), and more held layers by 0.03 eV (1.8%), where the percentages are of those energies' mean size.", "method": "Plane-wave PAW DFT in our DFT code. rev-vdW-DF2 made the structures and vibrations, from starts that learned potentials proposed, and r²SCAN+rVV10, optB88-vdW and RPBE are single points on those structures. optB88-vdW is close kin to rev-vdW-DF2, so their agreement shows little, and RPBE has no dispersion, so it binds large fragments too weakly. A star marks what is adsorbed. Each fragment is alone in its cell on a clean face, where a film that grows is crowded and rough. Energies are electronic, with no zero-point energy unless they say so. The slab is Co30Si60, with its lowest 54 atoms held, in a cell of 1.21 nm² by 27.5 Å, with a dipole correction. Its k-mesh is 2×2 shifted for structures and 3×3 shifted for energies, which are extrapolated from a Gaussian smearing of 0.2 eV. Each energy had a search for lower electronic states. rev-vdW-DF2's also tested for a magnet, and the other methods have spin only where it found one. Wavenumbers are with the slab held still, so by the reduced mass the stretch of a bond to one of its atoms is too low, by up to about half where that atom is much the lighter. Reactants and products are each at their lowest found, and apart, from runs that aren't among those timed here. Atoms count as bonded within 1.22 times the sum of their covalent radii plus 0.1 Å, and hollows of different stacking aren't told apart.", "search": "The learned potential PET-MAD began 18 scans and 40 guesses with the bonds half made, and refined the lowest, which it also tried at 24 other places. Another learned potential climbed from 32 copies of the lowest tops. DFT tried 1 of the lowest paths, and a lower one may exist. Moves between sites and conformers are taken to be faster than the step. One calculator jumped between all these structures, which is the likely cause of any warning on its trajectory's energy.", "known_errors": ["Against 15 barriers of small molecules on Ru, Rh, Ir and NiAl, derived from measurements (three are those of functionals that match molecular beams, one of them RPBE), the mean absolute error was 0.41 eV (46% of the mean size) in rev-vdW-DF2, 0.50 (55%) in r²SCAN+rVV10, 0.35 (39%) in optB88-vdW and 0.16 (18%) in RPBE. On average rev-vdW-DF2 put the 7 from the gas 0.56 eV (77%) too low, the 5 splittings on the surface 0.29 eV (31%) too low and the 3 recombinations 0.28 eV (22%) too high. In rev-vdW-DF2, 29 differences between them of over 0.2 eV (0.87 on average) were 58% off, and 86% had the right sign. So rev-vdW-DF2 missed our pass mark (0.2 eV and 25%, with differences under 50% off and 85% right in sign). RPBE met it. Trends between faces are barely tested. No measured case had a halogen, a precursor or a large ligand, or was on Mo or a silicide.", "In all 26 whole reactions that were checked against tabulated enthalpies (of metal halides, carbonyls and RuO₄), all four methods put the way from the gaseous precursor to the film too far uphill, by a mean 1.6 to 1.9 eV a molecule (47% to 57% of the mean size). Their spread doesn't show this error, and how it's shared among the steps is unknown.", "A random 162 steps were searched again on PET-MAD alone, about three times as hard and from another seed. In rev-vdW-DF2 its top was over 0.1 eV lower (about 14% of a typical barrier) in 24, and that much higher in 11. Only 10 of the lower ones were converged saddles that lead to the products, and those were at most 0.5 eV lower.", "As a test of the program alone, VASP made r²SCAN+rVV10 single points on the same structures for 1099 steps of smaller fragments without spin. Its barriers differed from our DFT code's by a mean 0.004 eV (0.6% of their mean size), and by at most 0.03."], "outcome": "The top is a saddle that was converged on DFT's forces, with a negative curvature along its mode. DFT relaxations from its two sides gave the structures before and after it. Those could stop at 0.05 eV/Å, so either may be a shelf and no true minimum.", "top_above_the_reactants_eV": {"rev-vdW-DF2": 0.77, "r²SCAN+rVV10": 0.8, "optB88-vdW": 0.84, "RPBE": 0.69, "range": "0.15 eV, 19% of their mean size (0.07 eV without RPBE)"}, "reaction_energy_eV": {"rev-vdW-DF2": -0.33, "r²SCAN+rVV10": -0.47, "optB88-vdW": -0.29, "RPBE": -0.16, "range": "0.31 eV, 99% of their mean size (0.18 eV without RPBE)", "signs": "agree"}, "rates": {"about": "By transition-state theory, at kT/h over the highest in free energy of the top and the two sides, with no tunnelling, diffusion or count of equivalent paths. Where two fragments meet, a constant is per site, and is to be multiplied by both coverages. The adsorbate's atoms vibrate harmonically on a rigid slab, with imaginary modes and those under 50 cm⁻¹ raised to that, which understates the entropy of what is loosely bound.", "°C": [200, 300, 400], "forward": {"rev-vdW-DF2_zero_point_change_to_the_top_eV": -0.21, "rev-vdW-DF2_prefactor_over_the_top_at_300_°C_per_s": "3.9e+13", "log10_rate_constant_per_s": {"rev-vdW-DF2": [7.5, 8.6, 9.5], "r²SCAN+rVV10": [7.2, 8.4, 9.3], "optB88-vdW": [6.7, 8.0, 8.9], "RPBE": [8.4, 9.4, 10.1], "range": [1.7, 1.4, 1.2], "range_without_RPBE": [0.8, 0.6, 0.6]}}, "backward": {"rev-vdW-DF2_zero_point_change_to_the_top_eV": -0.07, "rev-vdW-DF2_prefactor_over_the_top_at_300_°C_per_s": "1.8e+14", "log10_rate_constant_per_s": {"rev-vdW-DF2": [3.2, 5.2, 6.6], "r²SCAN+rVV10": [1.3, 3.7, 5.3], "optB88-vdW": [2.8, 4.9, 6.4], "RPBE": [5.9, 7.4, 8.5], "range": [4.6, 3.7, 3.2], "range_without_RPBE": [1.9, 1.5, 1.3]}}}, "in_rev-vdW-DF2": {"apart": {"Co(tmeda)*": "Co to 4 Co and 6 Si", "Co(CH3N(CH3)CH2CHN(CH3)CH3)*": "Co to 4 Co and 6 Si; C to 1 Si; N to 1 Co", "H*": "H to 1 Co and 1 Si"}, "along_the_path": {"before": {"eV_against_the_top_on_the_structures_mesh": -0.76, "parting_C14–H16_Å": 1.15, "bonded": "Co to 4 Co and 6 Si"}, "top": {"eV_against_the_top_on_the_structures_mesh": 0.0, "parting_C14–H16_Å": 1.77, "bonded": "Co to 4 Co and 6 Si; H to 1 Co and 1 Si"}, "after": {"eV_against_the_top_on_the_structures_mesh": -0.26, "parting_C14–H16_Å": 2.42, "bonded": "Co to 4 Co and 6 Si; C to 1 Co; H to 1 Co and 1 Si"}}, "at_the_top": {"bonds_to_the_slab_Å": {"Co1–Si(s)": [2.4, 2.41, 2.44, 2.44, 2.51, 2.58], "Co1–Co(s)": [2.69, 2.71, 2.73, 2.73], "H16–Co(s)": [1.54], "H16–Si(s)": [1.9]}, "own_bonds_Å": {"Co1–N6": 2.2, "C2–N6": 1.49, "N6–C7": 1.49, "N6–C11": 1.49, "C11–C14": 1.52, "C14–N17": 1.4, "N17–C18": 1.46, "N17–C22": 1.45}, "bader_charge_e": 0.04, "bader_charges_e": {"Co1": 0.05, "C2": 0.29, "N6": -0.91, "C7": 0.28, "C11": 0.3, "C14": 0.3, "N17": -1.01, "C18": 0.33, "C22": 0.33}, "work_function_eV": {"clean": 5.09, "with_it": 3.59}, "d_band_centre_of_the_bonded_atoms_when_clean_eV": -1.32, "largest_move_of_a_slab_atom_Å": 0.16, "wavenumbers_cm-1": "755i 55 71 77 101 118 146 153 158 177 190 198 223 234 252 278 317 348 353 369 423 461 479 500 543 590 816 827 895 935 980 999 1032 1043 1068 1080 1100 1120 1129 1148 1193 1214 1270 1307 1326 1373 1387 1394 1406 1418 1420 1421 1424 1428 1435 1441 1443 1450 1458 1808 2829 2850 2858 2887 2894 2941 2975 2981 2988 2989 3020 3025 3025 3038 3061", "structure_Å": "Co1 0.00 0.00 0.20; C2 1.24 -0.35 2.98; H3 1.19 -0.30 4.08; H4 1.51 -1.36 2.67; H5 2.00 0.35 2.61; N6 -0.08 0.02 2.40; C7 -0.42 1.35 2.96; H8 -0.52 1.29 4.06; H9 0.38 2.06 2.71; H10 -1.36 1.74 2.53; C11 -1.05 -0.99 2.93; H12 -0.71 -1.98 2.60; H13 -0.97 -0.96 4.04; C14 -2.51 -0.76 2.58; H15 -2.79 0.29 2.48; H16 -3.12 -1.78 1.27; N17 -3.39 -1.39 3.47; C18 -3.20 -2.81 3.73; H19 -3.51 -3.42 2.85; H20 -2.16 -3.04 3.96; H21 -3.82 -3.10 4.59; C22 -4.79 -1.02 3.34; H23 -4.88 0.07 3.23; H24 -5.33 -1.33 4.24; H25 -5.26 -1.49 2.46; Co(s) -0.59 1.73 -1.83; Co(s) 0.62 -1.71 -1.84; Si(s) 1.35 0.48 -1.94; Si(s) -1.32 -0.46 -1.88; Co(s) -2.54 -0.89 0.15; Co(s) 2.54 0.89 -0.05; Si(s) -1.98 1.36 -0.06; Si(s) -0.66 -2.29 -0.03; Si(s) 0.76 2.31 -0.05; Si(s) 2.02 -1.33 -0.05; Si(s) -3.18 -3.18 -0.01"}}, "run_times": ["a search for a fragment's poses with the learned potential PET-MAD (115 atoms): 1,523 s on 16 vCPUs (AMD EPYC).", "a search for a step's saddles with the learned potential PET-MAD (115 atoms): 3,797 s on 16 vCPUs (AMD EPYC).", "rev-vdW-DF2 search for a saddle and its ends in our DFT code, with the learned potential PET-MAD choosing the steps (115 atoms): 1,035 s on 16 vCPUs (AMD EPYC).", "rev-vdW-DF2 relaxation of a slab in our DFT code (90 atoms): 25 s on 16 vCPUs (AMD EPYC).", "rev-vdW-DF2 single point on a slab in our DFT code, with a search for lower electronic states, 3 runs (90 to 115 atoms): 54 to 509 s each on 16 vCPUs (AMD EPYC, Intel Xeon).", "r²SCAN+rVV10 single point on a slab in our DFT code, with a search for lower electronic states, 2 runs (90 to 115 atoms): 252 to 262 s each on 16 vCPUs (Intel Xeon).", "optB88-vdW single point on a slab in our DFT code, with a search for lower electronic states, 2 runs (90 to 115 atoms): 86 to 139 s each on 16 vCPUs (AMD EPYC, Intel Xeon).", "RPBE single point on a slab in our DFT code, with a search for lower electronic states, 2 runs (90 to 115 atoms): 46 to 65 s each on 16 vCPUs (AMD EPYC).", "searches for saddles and their ends with a learned potential, and not DFT (115 atoms): 37 s on one shared H100.", "rev-vdW-DF2 force constants of an adsorbate by finite differences in our DFT code, 5 runs (115 atoms): 398 to 982 s each on 16 vCPUs (AMD EPYC, Intel Xeon)."]}